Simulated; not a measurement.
{"material": "Rh on diamond(111)", "family": "contacts to diamond", "design": {"semiconductor": "diamond", "face": "(111)", "contact": "Rh", "termination": null}, "name": "Rh on diamond(111)", "semiconductor": "diamond", "semiconductor_face": "(111)", "contact": "Rh", "contact_structure": "fcc", "contact_space_group": "Fm-3m", "spin": "none, so any magnetic order is left out", "terminating_element": null, "segregated_element": null, "method": "Periodic cells of alternating semiconductor and contact, each with two interfaces and its own orientation of the contact, which takes the strain. The learned potential PET-MAD chose each cell's endings and arrangement. Our DFT code then relaxed all but the semiconductor's middle in r²SCAN (PAW, 480 eV). A barrier joins r²SCAN's Fermi level to the bulk's HSE06 band edges through the electrostatic potential in that middle, with spin–orbit coupling in the valence edge. It and the interface energy are means of the cell's two interfaces. The interface energy is against the bulk semiconductor and the strained contact, whose strain energy is the learned potential's, at the chemical potentials given, which are in the middle of any range that is left free, and against the pure element for any added atoms. That with no reservoir has each cell at the potentials that favour it least, of those that the two crystals allow. A relaxation has settled once its forces are under 0.12 eV/Å and the next step promises under 0.03 eV, or once they are under 0.35 eV/Å and two steps have gained under 0.03 eV.", "check_against_measurements": {"summary": "This method failed its comparison with measurements on such contacts. Against published hole barriers of 38 contacts on bare or terminated diamond, it was 0.62 eV off (root mean square), and 0.31 eV too high on average. The difference between two contacts or terminations was 0.66 eV off, which ties with the 0.67 eV of predicting none. Compounds and interface energies are unchecked. That comparison came before terminated faces were made to keep their order, and a rerun of most of those cases was no better. The calculated gap is 5.30 eV, against a measured 5.47 (as quoted by Baumann and Nemanich, Journal of Applied Physics 83, 2072, 1998). So these values are this method's, and aren't known to be a real contact's.", "properties": {}}, "notes": ["every interface is clean and at 0 K; the search lets the outer 3 to 4 Å of each crystal mix, which for a reactive metal can take up most or all of the contact, as that may be only 11 Å thick", "the search is short and can miss the lowest arrangement, and the barriers have no image lowering or band bending", "the k-mesh is shifted to leave out the zone's centre, so states at a band's very edge aren't sampled; a negative barrier means that the Fermi level lies in the band, and its size is rough", "VASP supplied the band edges' small steps from the k-mesh to the true extrema, and the spin–orbit shift"], "electron_barrier_eV": 4.28, "hole_barrier_eV": 1.01, "hse06_band_gap_eV": 5.3, "interface_energy_J_per_m2": 3.33, "interface_energy_with_no_reservoir_J_per_m2": 3.33, "values_are": "means over the cells", "cells_without_a_result": 0, "barrier_standard_error_eV": 0.08, "barrier_standard_error_is": "from these cells' scatter", "chemical_potentials_against_the_elements_eV": {"C": 0.0, "Rh": 0.0}, "cells": [{"contact_face": "(311)", "contact_strains_percent": [-2.1, -6.3], "area_angstrom2": 43.9, "formula": "C146Rh42", "electron_barrier_eV": 4.23, "hole_barrier_eV": 1.07, "interface_energy_J_per_m2": 3.98, "rough_electron_barriers_at_the_semiconductors_upper_and_lower_faces_from_the_field_in_its_middle_eV": [4.28, 4.17], "k_mesh": [6, 4, 1], "largest_force_eV_per_angstrom": 0.275, "relaxation_settled": true, "thickest_mixed_layer_angstrom": 0.0, "contact_atoms": 42, "contact_atoms_over_3.6_angstrom_from_the_semiconductors": 26, "structure_from_the_learned_potential": {"lattice_angstrom": [[5.035, 0.0, 0.0], [0.0, 8.722, 0.0], [-1.128, 1.916, 32.47]], "species": ["Rh", "Rh", "Rh", "Rh", "Rh", "Rh", "Rh", "Rh", "Rh", "Rh", "Rh", "Rh", "C", "C", "C", "C", "C", "C", "C", "C", "C", "C", "C", "C", "C", "C", "C", "C", "C", "C", "C", "C", "C", "C", "C", "C", "C", "C", "C", "C", "C", "C", "C", "C", "C", "C", "C", "C", "C", "C", "C", "C", "C", "C", "C", "C", "C", "C", "C", "C", "C", "C", "C", "C", "C", "C", "C", "C", "C", "C", "C", "C", "C", "C", "C", "C", "C", "C", "C", "C", "C", "C", "C", "C", "C", "C", "C", "C", "C", "C", "C", "C", "C", "C", "C", "C", "C", "C", "C", "C", "C", "C", "C", "C", "C", "C", "C", "C", "C", "C", "C", "C", "C", "C", "C", "C", "C", "C", "C", "C", "C", "C", "C", "C", "C", "C", "C", "C", "C", "C", "C", "C", "C", "C", "C", "C", "C", "C", "C", "C", "C", "C", "C", "C", "C", "C", "C", "C", "C", "C", "C", "C", "C", "C", "C", "C", "C", "C", "Rh", "Rh", "Rh", "Rh", "Rh", "Rh", "Rh", "Rh", "Rh", "Rh", "Rh", "Rh", "Rh", "Rh", "Rh", "Rh", "Rh", "Rh", "Rh", "Rh", "Rh", "Rh", "Rh", "Rh", "Rh", "Rh", "Rh", "Rh", "Rh", "Rh"], "cartesian_positions_angstrom": [[3.609, 5.662, -13.148], [2.363, 1.306, -13.016], [4.901, 1.391, -12.906], [1.085, 5.282, -12.444], [4.926, 7.604, -11.918], [2.46, 7.656, -11.918], [3.029, 3.48, -11.72], [3.683, 1.147, -10.619], [0.394, 3.156, -10.631], [1.189, 0.699, -10.49], [3.852, 5.581, -10.485], [1.256, 6.482, -10.047], [2.317, 2.633, -10.037], [3.767, 0.749, -8.533], [2.495, 2.884, -8.528], [0.016, 2.942, -8.533], [1.251, 0.716, -8.454], [3.784, 5.118, -8.458], [2.469, 7.234, -8.43], [0.037, 7.228, -8.418], [1.264, 5.135, -8.391], [3.769, 7.989, -8.123], [3.776, 3.637, -8.062], [5.029, 1.472, -8.024], [1.258, 3.65, -8.014], [2.512, 1.438, -7.97], [1.251, 7.999, -7.935], [2.529, 5.816, -7.908], [5.035, 5.811, -7.901], [3.777, 3.626, -6.449], [5.029, 1.47, -6.441], [3.783, 7.989, -6.436], [1.261, 3.633, -6.427], [2.518, 1.446, -6.423], [1.252, 7.997, -6.393], [2.528, 5.806, -6.37], [5.036, 5.819, -6.372], [1.26, 2.18, -5.924], [5.027, 0.015, -5.922], [3.77, 2.182, -5.923], [2.523, -0.006, -5.914], [2.524, 4.346, -5.913], [-0.003, 4.355, -5.913], [3.779, 6.546, -5.895], [1.267, 6.544, -5.881], [3.778, 2.187, -4.371], [5.029, -0.001, -4.369], [1.259, 2.181, -4.369], [2.522, 4.353, -4.366], [5.036, 4.355, -4.368], [2.522, -0.003, -4.365], [3.778, 6.546, -4.357], [1.259, 6.54, -4.352], [3.781, 5.081, -3.855], [1.258, 5.08, -3.854], [0.0, 7.271, -3.845], [3.776, 0.73, -3.861], [2.519, 7.268, -3.839], [1.257, 0.722, -3.859], [-0.002, 2.91, -3.856], [2.522, 2.904, -3.856], [3.777, 5.088, -2.313], [1.259, 5.088, -2.313], [0.0, 7.268, -2.313], [3.777, 0.727, -2.313], [2.518, 7.268, -2.313], [1.259, 0.727, -2.313], [0.0, 2.907, -2.313], [2.518, 2.907, -2.313], [0.0, 5.814, -1.799], [2.518, 5.814, -1.799], [1.259, 7.995, -1.799], [0.0, 1.454, -1.799], [3.777, 7.995, -1.799], [2.518, 1.454, -1.799], [1.259, 3.634, -1.799], [3.777, 3.634, -1.799], [0.0, 5.814, -0.257], [2.518, 5.814, -0.257], [1.259, 7.995, -0.257], [0.0, 1.454, -0.257], [3.777, 7.995, -0.257], [2.518, 1.454, -0.257], [1.259, 3.634, -0.257], [3.777, 3.634, -0.257], [1.259, 6.541, 0.257], [3.777, 6.541, 0.257], [2.518, 8.722, 0.257], [1.259, 2.18, 0.257], [0.0, 0.0, 0.257], [3.777, 2.18, 0.257], [2.518, 4.361, 0.257], [0.0, 4.361, 0.257], [1.259, 6.541, 1.799], [3.777, 6.541, 1.799], [2.518, 8.722, 1.799], [1.259, 2.18, 1.799], [0.0, 0.0, 1.799], [3.777, 2.18, 1.799], [2.518, 4.361, 1.799], [0.0, 4.361, 1.799], [2.518, 7.268, 2.313], [0.0, 7.268, 2.313], [3.777, 0.727, 2.313], [2.518, 2.907, 2.313], [1.259, 0.727, 2.313], [0.0, 2.907, 2.313], [3.777, 5.088, 2.313], [1.259, 5.088, 2.313], [2.516, 7.269, 3.86], [0.003, 7.272, 3.859], [3.781, 0.726, 3.851], [2.52, 2.906, 3.848], [1.261, 0.727, 3.848], [0.002, 2.905, 3.845], [3.778, 5.09, 3.853], [1.263, 5.093, 3.854], [3.78, 3.635, 4.358], [1.26, 3.636, 4.361], [5.041, 1.452, 4.364], [2.521, 1.449, 4.36], [2.522, 5.816, 4.372], [0.003, 5.817, 4.37], [1.26, 8.001, 4.374], [3.775, 7.997, 4.374], [3.787, 3.63, 5.898], [1.258, 3.639, 5.901], [0.005, 1.454, 5.905], [2.521, 1.447, 5.906], [5.037, 5.812, 5.917], [2.52, 5.812, 5.913], [1.261, 7.995, 5.929], [3.776, 8.0, 5.933], [1.268, 2.186, 6.397], [3.78, 2.175, 6.402], [2.522, 4.351, 6.409], [5.039, 4.354, 6.415], [1.262, 6.538, 6.427], [3.775, 6.542, 6.426], [2.516, 8.726, 6.445], [5.035, 8.73, 6.437], [3.793, 2.184, 7.935], [1.275, 2.181, 7.968], [2.523, 4.35, 7.97], [5.045, 4.347, 7.981], [3.778, 6.544, 7.992], [1.262, 6.537, 7.99], [0.005, 0.004, 8.037], [2.494, 0.012, 8.056], [1.266, 5.071, 8.441], [1.24, 0.76, 8.452], [3.78, 5.074, 8.44], [0.023, 2.886, 8.445], [2.546, 2.897, 8.454], [5.039, 7.26, 8.49], [2.514, 7.263, 8.494], [3.77, 0.751, 8.51], [3.783, 1.084, 9.981], [1.241, 5.021, 10.464], [3.771, 5.056, 10.466], [0.218, 2.32, 10.473], [2.671, 2.644, 10.54], [5.024, 7.239, 10.546], [2.494, 7.207, 10.55], [3.731, 0.412, 11.801], [1.228, 8.711, 12.353], [5.014, 4.178, 12.511], [2.508, 4.314, 12.583], [2.482, 1.969, 13.504], [5.001, 1.911, 13.581], [1.216, 6.313, 13.516], [3.753, 6.609, 13.025], [1.229, 3.935, 14.808], [3.752, 3.958, 14.804], [4.991, 8.276, 14.687], [2.499, 8.306, 14.636], [4.99, 5.937, 15.923], [2.488, 5.97, 15.876], [3.747, 1.584, 15.904], [1.23, 1.565, 15.898], [3.744, 7.95, 17.049], [1.212, 7.964, 17.047], [2.491, 3.616, 17.133], [5.0, 3.563, 17.159], [2.509, 1.264, 18.227], [5.017, 1.179, 18.287], [1.183, 5.611, 18.24], [3.732, 5.58, 18.344]]}, "structure_relaxed_in_r2scan": {"lattice_angstrom": [[5.035, 0.0, 0.0], [0.0, 8.722, 0.0], [-1.234, 1.86, 32.506]], "species": ["Rh", "Rh", "Rh", "Rh", "Rh", "Rh", "Rh", "Rh", "Rh", "Rh", "Rh", "Rh", "C", "C", "C", "C", "C", "C", "C", "C", "C", "C", "C", "C", "C", "C", "C", "C", "C", "C", "C", "C", "C", "C", "C", "C", "C", "C", "C", "C", "C", "C", "C", "C", "C", "C", "C", "C", "C", "C", "C", "C", "C", "C", "C", "C", "C", "C", "C", "C", "C", "C", "C", "C", "C", "C", "C", "C", "C", "C", "C", "C", "C", "C", "C", "C", "C", "C", "C", "C", "C", "C", "C", "C", "C", "C", "C", "C", "C", "C", "C", "C", "C", "C", "C", "C", "C", "C", "C", "C", "C", "C", "C", "C", "C", "C", "C", "C", "C", "C", "C", "C", "C", "C", "C", "C", "C", "C", "C", "C", "C", "C", "C", "C", "C", "C", "C", "C", "C", "C", "C", "C", "C", "C", "C", "C", "C", "C", "C", "C", "C", "C", "C", "C", "C", "C", "C", "C", "C", "C", "C", "C", "C", "C", "C", "C", "C", "C", "Rh", "Rh", "Rh", "Rh", "Rh", "Rh", "Rh", "Rh", "Rh", "Rh", "Rh", "Rh", "Rh", "Rh", "Rh", "Rh", "Rh", "Rh", "Rh", "Rh", "Rh", "Rh", "Rh", "Rh", "Rh", "Rh", "Rh", "Rh", "Rh", "Rh"], "cartesian_positions_angstrom": [[3.704, 5.706, -13.122], [2.43, 1.342, -12.994], [4.974, 1.44, -12.934], [1.168, 5.372, -12.557], [5.006, 7.673, -11.866], [2.526, 7.738, -11.813], [2.946, 3.573, -11.61], [3.736, 1.171, -10.661], [0.392, 3.362, -10.631], [1.229, 0.893, -10.516], [3.859, 5.64, -10.476], [1.285, 6.37, -10.077], [2.344, 2.608, -10.003], [3.774, 0.744, -8.542], [2.498, 2.886, -8.508], [0.008, 2.94, -8.523], [1.26, 0.721, -8.466], [3.773, 5.118, -8.445], [2.482, 7.228, -8.448], [0.043, 7.232, -8.453], [1.254, 5.119, -8.394], [3.776, 7.982, -8.156], [3.772, 3.646, -8.058], [5.033, 1.464, -8.033], [1.253, 3.648, -8.013], [2.52, 1.439, -7.973], [1.265, 7.993, -7.976], [2.517, 5.808, -7.921], [5.029, 5.816, -7.916], [3.773, 3.635, -6.448], [5.028, 1.459, -6.443], [3.776, 7.99, -6.452], [1.258, 3.639, -6.43], [2.518, 1.455, -6.428], [1.257, 7.999, -6.41], [2.514, 5.819, -6.381], [5.024, 5.817, -6.381], [1.252, 2.183, -5.926], [5.031, 0.002, -5.935], [3.775, 2.186, -5.926], [2.52, 0.0, -5.931], [2.517, 4.362, -5.917], [-0.004, 4.36, -5.914], [3.769, 6.547, -5.901], [1.252, 6.544, -5.887], [3.773, 2.179, -4.374], [5.031, 0.001, -4.373], [1.258, 2.18, -4.376], [2.52, 4.357, -4.37], [5.032, 4.353, -4.369], [2.521, -0.003, -4.376], [3.775, 6.547, -4.357], [1.256, 6.545, -4.354], [3.778, 5.086, -3.854], [1.256, 5.085, -3.856], [-0.003, 7.271, -3.849], [3.773, 0.726, -3.86], [2.516, 7.271, -3.851], [1.261, 0.727, -3.865], [-0.003, 2.904, -3.859], [2.516, 2.907, -3.856], [3.777, 5.088, -2.313], [1.259, 5.088, -2.313], [0.0, 7.268, -2.313], [3.777, 0.727, -2.313], [2.518, 7.268, -2.313], [1.259, 0.727, -2.313], [0.0, 2.907, -2.313], [2.518, 2.907, -2.313], [0.0, 5.814, -1.799], [2.518, 5.814, -1.799], [1.259, 7.995, -1.799], [0.0, 1.454, -1.799], [3.777, 7.995, -1.799], [2.518, 1.454, -1.799], [1.259, 3.634, -1.799], [3.777, 3.634, -1.799], [0.0, 5.814, -0.257], [2.518, 5.814, -0.257], [1.259, 7.995, -0.257], [0.0, 1.454, -0.257], [3.777, 7.995, -0.257], [2.518, 1.454, -0.257], [1.259, 3.634, -0.257], [3.777, 3.634, -0.257], [1.259, 6.541, 0.257], [3.777, 6.541, 0.257], [2.518, 8.722, 0.257], [1.259, 2.18, 0.257], [0.0, 0.0, 0.257], [3.777, 2.18, 0.257], [2.518, 4.361, 0.257], [0.0, 4.361, 0.257], [1.259, 6.541, 1.799], [3.777, 6.541, 1.799], [2.518, 8.722, 1.799], [1.259, 2.18, 1.799], [0.0, 0.0, 1.799], [3.777, 2.18, 1.799], [2.518, 4.361, 1.799], [0.0, 4.361, 1.799], [2.518, 7.268, 2.313], [0.0, 7.268, 2.313], [3.777, 0.727, 2.313], [2.518, 2.907, 2.313], [1.259, 0.727, 2.313], [0.0, 2.907, 2.313], [3.777, 5.088, 2.313], [1.259, 5.088, 2.313], [2.518, 7.272, 3.86], [-0.001, 7.262, 3.863], [3.773, 0.725, 3.854], [2.52, 2.909, 3.854], [1.258, 0.724, 3.855], [0.004, 2.905, 3.852], [3.773, 5.088, 3.856], [1.258, 5.091, 3.855], [3.782, 3.633, 4.366], [1.26, 3.637, 4.363], [5.035, 1.448, 4.365], [2.517, 1.452, 4.363], [2.516, 5.819, 4.371], [-0.003, 5.809, 4.374], [1.256, 7.994, 4.374], [3.778, 7.998, 4.377], [3.777, 3.634, 5.906], [1.263, 3.638, 5.905], [0.003, 1.451, 5.907], [2.518, 1.452, 5.906], [5.033, 5.815, 5.923], [2.514, 5.822, 5.918], [1.254, 8.001, 5.93], [3.769, 7.996, 5.936], [1.266, 2.184, 6.398], [3.781, 2.179, 6.404], [2.521, 4.364, 6.417], [5.034, 4.354, 6.422], [1.253, 6.547, 6.432], [3.773, 6.544, 6.432], [2.507, 8.728, 6.446], [5.029, 8.724, 6.436], [3.784, 2.186, 7.939], [1.269, 2.187, 7.961], [2.532, 4.353, 7.988], [5.041, 4.349, 8.006], [3.77, 6.547, 8.003], [1.252, 6.539, 8.004], [-0.012, 0.007, 8.032], [2.49, 0.002, 8.07], [1.264, 5.074, 8.451], [1.226, 0.765, 8.452], [3.784, 5.087, 8.459], [0.015, 2.877, 8.451], [2.542, 2.894, 8.451], [5.03, 7.27, 8.49], [2.504, 7.258, 8.512], [3.759, 0.751, 8.5], [3.789, 1.082, 9.969], [1.236, 4.932, 10.483], [3.769, 5.08, 10.519], [0.342, 2.168, 10.473], [2.77, 2.681, 10.542], [5.008, 7.256, 10.551], [2.464, 7.176, 10.61], [3.7, 0.411, 11.79], [1.209, 8.677, 12.36], [5.011, 4.106, 12.5], [2.488, 4.282, 12.621], [2.475, 1.927, 13.581], [4.983, 1.894, 13.625], [1.184, 6.252, 13.596], [3.727, 6.579, 13.057], [1.21, 3.912, 14.838], [3.736, 3.935, 14.836], [4.956, 8.255, 14.718], [2.462, 8.258, 14.685], [4.963, 5.915, 15.968], [2.466, 5.924, 15.965], [3.721, 1.554, 15.964], [1.208, 1.534, 15.935], [3.725, 7.935, 17.099], [1.183, 7.952, 17.106], [2.479, 3.566, 17.186], [4.996, 3.539, 17.171], [2.473, 1.237, 18.325], [4.986, 1.167, 18.34], [1.196, 5.573, 18.292], [3.734, 5.568, 18.321]]}}, {"contact_face": "(111)", "contact_strains_percent": [-6.3, -6.3], "area_angstrom2": 22.0, "formula": "C80Rh24", "electron_barrier_eV": 4.42, "hole_barrier_eV": 0.88, "interface_energy_J_per_m2": 2.58, "k_mesh": [6, 6, 1], "largest_force_eV_per_angstrom": 0.342, "relaxation_settled": true, "thickest_mixed_layer_angstrom": 0.0, "contact_atoms": 24, "contact_atoms_over_3.6_angstrom_from_the_semiconductors": 16, "structure_from_the_learned_potential": {"lattice_angstrom": [[5.035, 0.0, 0.0], [-2.518, 4.361, 0.0], [-2.536, 1.44, 34.617]], "species": ["Rh", "Rh", "Rh", "Rh", "Rh", "Rh", "Rh", "Rh", "C", "C", "C", "C", "C", "C", "C", "C", "C", "C", "C", "C", "C", "C", "C", "C", "C", "C", "C", "C", "C", "C", "C", "C", "C", "C", "C", "C", "C", "C", "C", "C", "C", "C", "C", "C", "C", "C", "C", "C", "C", "C", "C", "C", "C", "C", "C", "C", "C", "C", "C", "C", "C", "C", "C", "C", "C", "C", "C", "C", "C", "C", "C", "C", "C", "C", "C", "C", "C", "C", "C", "C", "C", "C", "C", "C", "C", "C", "C", "C", "Rh", "Rh", "Rh", "Rh", "Rh", "Rh", "Rh", "Rh", "Rh", "Rh", "Rh", "Rh", "Rh", "Rh", "Rh", "Rh"], "cartesian_positions_angstrom": [[2.517, 2.923, -14.921], [1.258, 0.743, -14.922], [3.776, 0.742, -14.922], [-0.001, 2.923, -14.922], [3.777, 2.188, -12.589], [1.259, 2.188, -12.588], [2.518, 0.008, -12.59], [5.036, 0.008, -12.588], [3.778, 2.185, -10.522], [1.265, 2.185, -10.52], [0.005, 4.366, -10.528], [2.521, 4.362, -10.518], [0.004, 2.913, -10.043], [2.523, 2.909, -10.034], [3.778, 0.731, -10.035], [1.266, 0.73, -10.038], [0.005, 2.909, -8.48], [3.786, 0.731, -8.475], [1.263, 0.729, -8.476], [2.522, 2.907, -8.473], [2.525, 1.452, -7.972], [0.006, 1.456, -7.961], [1.264, 3.637, -7.974], [-1.254, 3.635, -7.968], [2.523, 1.457, -6.424], [1.263, 3.632, -6.429], [0.002, 1.458, -6.413], [-1.258, 3.631, -6.424], [3.776, 2.184, -5.906], [5.04, -0.002, -5.908], [1.264, 2.183, -5.908], [2.521, -0.002, -5.916], [3.78, 2.179, -4.367], [2.521, 4.359, -4.363], [0.004, 4.36, -4.374], [1.261, 2.179, -4.369], [1.269, 0.725, -3.856], [0.005, 2.911, -3.858], [3.774, 0.724, -3.855], [2.518, 2.903, -3.85], [1.259, 0.727, -2.313], [0.0, 2.907, -2.313], [3.777, 0.727, -2.313], [2.518, 2.907, -2.313], [2.518, 1.454, -1.799], [1.259, 3.634, -1.799], [0.0, 1.454, -1.799], [-1.259, 3.634, -1.799], [2.518, 1.454, -0.257], [1.259, 3.634, -0.257], [0.0, 1.454, -0.257], [-1.259, 3.634, -0.257], [-1.259, 2.18, 0.257], [-2.518, 4.361, 0.257], [1.259, 2.18, 0.257], [0.0, 4.361, 0.257], [-1.259, 2.18, 1.799], [-2.518, 4.361, 1.799], [1.259, 2.18, 1.799], [0.0, 4.361, 1.799], [0.0, 2.907, 2.313], [1.259, 0.727, 2.313], [2.518, 2.907, 2.313], [3.777, 0.727, 2.313], [-0.007, 2.91, 3.855], [1.255, 0.728, 3.855], [2.515, 2.912, 3.858], [3.773, 0.728, 3.855], [-1.262, 3.638, 4.37], [1.254, 3.638, 4.366], [-0.004, 1.455, 4.368], [2.516, 1.455, 4.366], [1.252, 3.634, 5.911], [-1.266, 3.634, 5.908], [2.511, 1.454, 5.912], [-0.007, 1.454, 5.914], [1.253, 2.181, 6.417], [2.509, -0.002, 6.421], [-0.003, -0.002, 6.42], [3.77, 2.183, 6.419], [1.246, 2.18, 7.982], [2.505, -0.001, 7.988], [5.024, -0.001, 7.988], [3.765, 2.18, 7.986], [-0.011, 2.905, 8.47], [2.504, 2.904, 8.471], [1.248, 0.729, 8.472], [3.764, 0.726, 8.472], [-0.008, 2.909, 10.535], [2.509, 2.909, 10.536], [1.25, 0.729, 10.536], [3.768, 0.729, 10.536], [2.508, 0.003, 12.869], [-1.269, 2.183, 12.869], [1.249, 2.183, 12.868], [-0.01, 0.003, 12.869], [1.245, 3.636, 15.147], [2.504, 1.456, 15.147], [-1.273, 3.636, 15.147], [-0.014, 1.456, 15.147], [-0.016, 2.909, 17.416], [1.242, 0.729, 17.416], [2.501, 2.909, 17.416], [3.76, 0.729, 17.416]]}, "structure_relaxed_in_r2scan": {"lattice_angstrom": [[5.035, 0.0, 0.0], [-2.518, 4.361, 0.0], [-2.572, 1.463, 34.623]], "species": ["Rh", "Rh", "Rh", "Rh", "Rh", "Rh", "Rh", "Rh", "C", "C", "C", "C", "C", "C", "C", "C", "C", "C", "C", "C", "C", "C", "C", "C", "C", "C", "C", "C", "C", "C", "C", "C", "C", "C", "C", "C", "C", "C", "C", "C", "C", "C", "C", "C", "C", "C", "C", "C", "C", "C", "C", "C", "C", "C", "C", "C", "C", "C", "C", "C", "C", "C", "C", "C", "C", "C", "C", "C", "C", "C", "C", "C", "C", "C", "C", "C", "C", "C", "C", "C", "C", "C", "C", "C", "C", "C", "C", "C", "Rh", "Rh", "Rh", "Rh", "Rh", "Rh", "Rh", "Rh", "Rh", "Rh", "Rh", "Rh", "Rh", "Rh", "Rh", "Rh"], "cartesian_positions_angstrom": [[2.52, 2.915, -14.92], [1.26, 0.735, -14.921], [3.778, 0.735, -14.921], [0.002, 2.915, -14.921], [3.776, 2.189, -12.622], [1.257, 2.189, -12.622], [2.517, 0.008, -12.623], [5.034, 0.008, -12.621], [3.772, 2.19, -10.525], [1.252, 2.187, -10.526], [-0.005, 4.37, -10.526], [2.51, 4.367, -10.524], [-0.004, 2.916, -10.053], [2.51, 2.912, -10.051], [3.77, 0.736, -10.054], [1.253, 0.733, -10.052], [-0.004, 2.912, -8.477], [3.768, 0.728, -8.476], [1.252, 0.728, -8.472], [2.512, 2.912, -8.476], [2.512, 1.46, -7.976], [-0.008, 1.458, -7.976], [1.255, 3.636, -7.972], [-1.264, 3.632, -7.971], [2.514, 1.453, -6.43], [1.255, 3.638, -6.425], [-0.002, 1.46, -6.43], [-1.264, 3.638, -6.424], [3.774, 2.182, -5.918], [5.033, 0.009, -5.914], [1.259, 2.182, -5.91], [2.512, 0.003, -5.905], [3.78, 2.178, -4.374], [2.52, 4.356, -4.368], [0.001, 4.36, -4.362], [1.262, 2.178, -4.366], [1.258, 0.726, -3.853], [0.001, 2.903, -3.856], [3.78, 0.727, -3.857], [2.523, 2.903, -3.858], [1.259, 0.727, -2.313], [0.0, 2.907, -2.313], [3.777, 0.727, -2.313], [2.518, 2.907, -2.313], [2.518, 1.454, -1.799], [1.259, 3.634, -1.799], [0.0, 1.454, -1.799], [-1.259, 3.634, -1.799], [2.518, 1.454, -0.257], [1.259, 3.634, -0.257], [0.0, 1.454, -0.257], [-1.259, 3.634, -0.257], [-1.259, 2.18, 0.257], [-2.518, 4.361, 0.257], [1.259, 2.18, 0.257], [0.0, 4.361, 0.257], [-1.259, 2.18, 1.799], [-2.518, 4.361, 1.799], [1.259, 2.18, 1.799], [0.0, 4.361, 1.799], [0.0, 2.907, 2.313], [1.259, 0.727, 2.313], [2.518, 2.907, 2.313], [3.777, 0.727, 2.313], [-0.01, 2.911, 3.859], [1.252, 0.732, 3.856], [2.514, 2.912, 3.857], [3.772, 0.733, 3.852], [-1.265, 3.642, 4.369], [1.252, 3.64, 4.366], [-0.007, 1.456, 4.371], [2.514, 1.456, 4.371], [1.254, 3.643, 5.914], [-1.266, 3.64, 5.914], [2.514, 1.458, 5.919], [-0.008, 1.459, 5.919], [1.254, 2.187, 6.422], [2.512, 0.004, 6.427], [-0.004, 0.005, 6.427], [3.772, 2.188, 6.424], [1.245, 2.18, 8.002], [2.506, -0.001, 8.006], [5.025, -0.002, 8.004], [3.766, 2.181, 8.002], [-0.012, 2.904, 8.481], [2.506, 2.904, 8.478], [1.246, 0.727, 8.48], [3.768, 0.727, 8.478], [-0.016, 2.906, 10.576], [2.502, 2.906, 10.576], [1.243, 0.725, 10.576], [3.761, 0.725, 10.575], [2.5, -0.001, 12.875], [-1.277, 2.18, 12.875], [1.241, 2.18, 12.875], [-0.018, -0.001, 12.875], [1.227, 3.64, 15.156], [2.486, 1.46, 15.156], [-1.291, 3.64, 15.156], [-0.032, 1.46, 15.155], [-0.038, 2.916, 17.421], [1.221, 0.736, 17.421], [2.48, 2.916, 17.421], [3.739, 0.736, 17.421]]}}, {"contact_face": "(111)", "contact_strains_percent": [-6.3, -6.3], "area_angstrom2": 22.0, "formula": "C80Rh24", "electron_barrier_eV": 4.42, "hole_barrier_eV": 0.88, "interface_energy_J_per_m2": 2.57, "k_mesh": [6, 6, 1], "largest_force_eV_per_angstrom": 0.21, "relaxation_settled": true, "thickest_mixed_layer_angstrom": 0.0, "contact_atoms": 24, "contact_atoms_over_3.6_angstrom_from_the_semiconductors": 16, "structure_from_the_learned_potential": {"lattice_angstrom": [[5.035, 0.0, 0.0], [-2.518, 4.361, 0.0], [2.527, -0.001, 34.627]], "species": ["Rh", "Rh", "Rh", "Rh", "Rh", "Rh", "Rh", "Rh", "C", "C", "C", "C", "C", "C", "C", "C", "C", "C", "C", "C", "C", "C", "C", "C", "C", "C", "C", "C", "C", "C", "C", "C", "C", "C", "C", "C", "C", "C", "C", "C", "C", "C", "C", "C", "C", "C", "C", "C", "C", "C", "C", "C", "C", "C", "C", "C", "C", "C", "C", "C", "C", "C", "C", "C", "C", "C", "C", "C", "C", "C", "C", "C", "C", "C", "C", "C", "C", "C", "C", "C", "C", "C", "C", "C", "C", "C", "C", "C", "Rh", "Rh", "Rh", "Rh", "Rh", "Rh", "Rh", "Rh", "Rh", "Rh", "Rh", "Rh", "Rh", "Rh", "Rh", "Rh"], "cartesian_positions_angstrom": [[-0.009, 1.458, -14.926], [-1.268, 3.639, -14.926], [2.508, 1.458, -14.926], [1.25, 3.639, -14.926], [2.511, -0.0, -12.584], [-1.266, 2.18, -12.585], [1.252, 2.18, -12.585], [-0.007, -0.0, -12.585], [2.516, -0.006, -10.518], [-1.266, 2.176, -10.521], [1.257, 2.175, -10.52], [-0.004, -0.008, -10.521], [-0.004, 2.899, -10.041], [1.255, 0.721, -10.041], [3.776, 0.722, -10.042], [2.513, 2.902, -10.038], [-0.003, 2.902, -8.47], [1.255, 0.726, -8.474], [2.51, 2.904, -8.472], [3.772, 0.722, -8.472], [1.256, 3.629, -7.962], [-1.268, 3.632, -7.97], [2.511, 1.453, -7.967], [-0.004, 1.447, -7.963], [1.254, 3.631, -6.42], [-1.263, 3.631, -6.424], [2.516, 1.449, -6.422], [-0.002, 1.449, -6.422], [5.03, -0.005, -5.903], [-0.0, 4.356, -5.9], [-1.259, 2.176, -5.903], [1.257, 2.178, -5.907], [0.0, -0.003, -4.362], [-0.002, 4.36, -4.361], [1.26, 2.175, -4.362], [3.773, 2.176, -4.366], [1.256, 0.721, -3.848], [-0.002, 2.904, -3.854], [3.776, 0.722, -3.85], [2.515, 2.905, -3.854], [1.259, 0.727, -2.313], [0.0, 2.907, -2.313], [3.777, 0.727, -2.313], [2.518, 2.907, -2.313], [2.518, 1.454, -1.799], [1.259, 3.634, -1.799], [0.0, 1.454, -1.799], [-1.259, 3.634, -1.799], [2.518, 1.454, -0.257], [1.259, 3.634, -0.257], [0.0, 1.454, -0.257], [-1.259, 3.634, -0.257], [-1.259, 2.18, 0.257], [-2.518, 4.361, 0.257], [1.259, 2.18, 0.257], [0.0, 4.361, 0.257], [-1.259, 2.18, 1.799], [-2.518, 4.361, 1.799], [1.259, 2.18, 1.799], [0.0, 4.361, 1.799], [0.0, 2.907, 2.313], [1.259, 0.727, 2.313], [2.518, 2.907, 2.313], [3.777, 0.727, 2.313], [-0.002, 2.908, 3.844], [1.262, 0.726, 3.853], [2.519, 2.901, 3.851], [3.77, 0.73, 3.855], [0.0, 1.458, 4.36], [1.258, 3.636, 4.366], [2.518, 1.452, 4.37], [-1.256, 3.634, 4.366], [-0.003, 1.458, 5.91], [-1.257, 3.636, 5.91], [1.258, 3.633, 5.912], [2.518, 1.456, 5.911], [-1.267, 2.18, 6.422], [1.257, 2.177, 6.42], [2.514, 4.36, 6.414], [2.514, -0.001, 6.418], [-1.258, 2.176, 7.988], [1.254, 2.174, 7.983], [-2.52, 4.36, 7.98], [0.004, 4.357, 7.986], [3.778, 0.726, 8.473], [2.515, 2.903, 8.465], [1.261, 0.724, 8.468], [0.001, 2.902, 8.469], [3.778, 0.728, 10.535], [2.52, 2.908, 10.533], [1.261, 0.728, 10.534], [0.002, 2.908, 10.534], [2.519, 1.456, 12.873], [-1.258, 3.636, 12.873], [1.26, 3.636, 12.874], [0.001, 1.456, 12.874], [-1.26, 2.183, 15.152], [-0.001, 0.002, 15.152], [1.258, 2.183, 15.152], [2.517, 0.002, 15.152], [2.517, 2.911, 17.421], [3.776, 0.731, 17.421], [-0.001, 2.911, 17.421], [1.258, 0.731, 17.421]]}, "structure_relaxed_in_r2scan": {"lattice_angstrom": [[5.035, 0.0, 0.0], [-2.518, 4.361, 0.0], [2.555, -0.016, 34.601]], "species": ["Rh", "Rh", "Rh", "Rh", "Rh", "Rh", "Rh", "Rh", "C", "C", "C", "C", "C", "C", "C", "C", "C", "C", "C", "C", "C", "C", "C", "C", "C", "C", "C", "C", "C", "C", "C", "C", "C", "C", "C", "C", "C", "C", "C", "C", "C", "C", "C", "C", "C", "C", "C", "C", "C", "C", "C", "C", "C", "C", "C", "C", "C", "C", "C", "C", "C", "C", "C", "C", "C", "C", "C", "C", "C", "C", "C", "C", "C", "C", "C", "C", "C", "C", "C", "C", "C", "C", "C", "C", "C", "C", "C", "C", "Rh", "Rh", "Rh", "Rh", "Rh", "Rh", "Rh", "Rh", "Rh", "Rh", "Rh", "Rh", "Rh", "Rh", "Rh", "Rh"], "cartesian_positions_angstrom": [[-0.006, 1.45, -14.922], [-1.264, 3.63, -14.922], [2.512, 1.45, -14.922], [1.253, 3.63, -14.922], [2.514, -0.005, -12.622], [-1.262, 2.176, -12.622], [1.255, 2.176, -12.622], [-0.004, -0.005, -12.622], [2.514, -0.005, -10.527], [-1.262, 2.175, -10.526], [1.256, 2.175, -10.524], [-0.004, -0.005, -10.524], [-0.003, 2.903, -10.054], [1.257, 0.72, -10.051], [3.772, 0.721, -10.052], [2.516, 2.901, -10.053], [-0.001, 2.906, -8.479], [1.258, 0.726, -8.475], [2.516, 2.907, -8.479], [3.775, 0.725, -8.477], [1.258, 3.631, -7.97], [-1.26, 3.632, -7.973], [2.518, 1.454, -7.971], [-0.001, 1.453, -7.972], [1.261, 3.637, -6.423], [-1.255, 3.635, -6.425], [2.52, 1.452, -6.423], [0.002, 1.453, -6.426], [5.04, 0.0, -5.911], [0.001, 4.361, -5.911], [-1.256, 2.181, -5.917], [1.261, 2.181, -5.913], [0.003, -0.002, -4.367], [0.003, 4.357, -4.368], [1.262, 2.179, -4.37], [3.781, 2.177, -4.374], [1.263, 0.727, -3.856], [0.003, 2.903, -3.855], [3.78, 0.726, -3.856], [2.523, 2.903, -3.856], [1.259, 0.727, -2.313], [0.0, 2.907, -2.313], [3.777, 0.727, -2.313], [2.518, 2.907, -2.313], [2.518, 1.454, -1.799], [1.259, 3.634, -1.799], [0.0, 1.454, -1.799], [-1.259, 3.634, -1.799], [2.518, 1.454, -0.257], [1.259, 3.634, -0.257], [0.0, 1.454, -0.257], [-1.259, 3.634, -0.257], [-1.259, 2.18, 0.257], [-2.518, 4.361, 0.257], [1.259, 2.18, 0.257], [0.0, 4.361, 0.257], [-1.259, 2.18, 1.799], [-2.518, 4.361, 1.799], [1.259, 2.18, 1.799], [0.0, 4.361, 1.799], [0.0, 2.907, 2.313], [1.259, 0.727, 2.313], [2.518, 2.907, 2.313], [3.777, 0.727, 2.313], [-0.001, 2.907, 3.854], [1.261, 0.729, 3.859], [2.517, 2.908, 3.857], [3.775, 0.729, 3.858], [-0.0, 1.454, 4.369], [1.257, 3.633, 4.368], [2.518, 1.457, 4.369], [-1.26, 3.634, 4.369], [-0.001, 1.45, 5.916], [-1.261, 3.634, 5.916], [1.261, 3.631, 5.916], [2.517, 1.455, 5.914], [-1.257, 2.182, 6.421], [1.258, 2.179, 6.421], [2.519, 4.359, 6.424], [2.519, -0.0, 6.421], [-1.26, 2.18, 7.996], [1.258, 2.181, 7.996], [-2.519, 4.362, 7.999], [-0.002, 4.362, 7.998], [3.776, 0.727, 8.47], [2.517, 2.905, 8.468], [1.258, 0.728, 8.469], [-0.0, 2.905, 8.467], [3.775, 0.727, 10.566], [2.516, 2.907, 10.565], [1.258, 0.727, 10.566], [-0.001, 2.907, 10.565], [2.518, 1.453, 12.866], [-1.258, 3.633, 12.866], [1.259, 3.633, 12.866], [0.0, 1.453, 12.866], [-1.242, 2.17, 15.14], [0.016, -0.01, 15.14], [1.275, 2.17, 15.14], [2.534, -0.01, 15.139], [2.532, 2.898, 17.405], [3.791, 0.718, 17.405], [0.014, 2.898, 17.406], [1.273, 0.718, 17.405]]}}, {"contact_face": "(311)", "contact_strains_percent": [-2.1, -6.3], "area_angstrom2": 43.9, "formula": "C144Rh44", "electron_barrier_eV": 4.08, "hole_barrier_eV": 1.22, "interface_energy_J_per_m2": 4.19, "k_mesh": [6, 4, 1], "largest_force_eV_per_angstrom": 0.349, "relaxation_settled": true, "thickest_mixed_layer_angstrom": 0.0, "contact_atoms": 44, "contact_atoms_over_3.6_angstrom_from_the_semiconductors": 28, "structure_from_the_learned_potential": {"lattice_angstrom": [[5.035, 0.0, 0.0], [0.0, 8.722, 0.0], [-1.264, -0.333, 32.361]], "species": ["Rh", "Rh", "Rh", "Rh", "Rh", "Rh", "Rh", "Rh", "Rh", "Rh", "Rh", "Rh", "C", "C", "C", "C", "C", "C", "C", "C", "C", "C", "C", "C", "C", "C", "C", "C", "C", "C", "C", "C", "C", "C", "C", "C", "C", "C", "C", "C", "C", "C", "C", "C", "C", "C", "C", "C", "C", "C", "C", "C", "C", "C", "C", "C", "C", "C", "C", "C", "C", "C", "C", "C", "C", "C", "C", "C", "C", "C", "C", "C", "C", "C", "C", "C", "C", "C", "C", "C", "C", "C", "C", "C", "C", "C", "C", "C", "C", "C", "C", "C", "C", "C", "C", "C", "C", "C", "C", "C", "C", "C", "C", "C", "C", "C", "C", "C", "C", "C", "C", "C", "C", "C", "C", "C", "C", "C", "C", "C", "C", "C", "C", "C", "C", "C", "C", "C", "C", "C", "C", "C", "C", "C", "C", "C", "C", "C", "C", "C", "C", "C", "C", "C", "C", "C", "C", "C", "C", "C", "C", "C", "C", "C", "C", "C", "Rh", "Rh", "Rh", "Rh", "Rh", "Rh", "Rh", "Rh", "Rh", "Rh", "Rh", "Rh", "Rh", "Rh", "Rh", "Rh", "Rh", "Rh", "Rh", "Rh", "Rh", "Rh", "Rh", "Rh", "Rh", "Rh", "Rh", "Rh", "Rh", "Rh", "Rh", "Rh"], "cartesian_positions_angstrom": [[4.389, 7.949, -12.64], [3.156, 3.586, -12.64], [1.871, 7.949, -12.64], [0.639, 3.586, -12.639], [4.424, 1.604, -11.442], [3.121, 5.966, -11.446], [0.603, 5.966, -11.446], [1.906, 1.605, -11.441], [4.391, 3.968, -10.278], [0.634, 8.326, -10.276], [3.152, 8.326, -10.276], [1.873, 3.969, -10.277], [3.716, 0.689, -8.476], [1.2, 0.684, -8.475], [3.822, 5.049, -8.478], [1.303, 5.049, -8.476], [4.98, 2.936, -8.451], [0.039, 7.299, -8.443], [2.463, 2.936, -8.45], [2.558, 7.304, -8.444], [2.555, 5.813, -8.084], [2.466, 1.449, -8.089], [4.987, 1.448, -8.087], [0.035, 5.811, -8.081], [1.225, 3.631, -7.934], [3.797, 7.993, -7.931], [3.744, 3.628, -7.932], [1.277, 7.99, -7.93], [2.493, 1.454, -6.444], [5.011, 1.446, -6.437], [2.526, 5.82, -6.437], [0.012, 5.812, -6.432], [1.241, 3.636, -6.393], [3.78, 7.992, -6.392], [1.264, 7.993, -6.393], [3.754, 3.631, -6.391], [1.237, 2.178, -5.919], [3.755, 2.173, -5.921], [3.783, 6.535, -5.918], [1.263, 6.537, -5.916], [2.515, 0.009, -5.906], [2.506, 4.371, -5.904], [5.033, -0.0, -5.901], [5.022, 4.361, -5.898], [2.518, 0.002, -4.366], [2.51, 4.368, -4.363], [5.038, 0.002, -4.359], [3.764, 2.176, -4.372], [3.779, 6.534, -4.371], [1.247, 2.177, -4.369], [-0.008, 4.366, -4.357], [1.263, 6.536, -4.37], [3.77, 5.087, -3.844], [1.254, 5.088, -3.846], [0.001, 7.263, -3.856], [3.774, 0.728, -3.848], [2.519, 7.267, -3.857], [1.259, 0.728, -3.847], [-0.013, 2.907, -3.858], [2.509, 2.91, -3.856], [3.777, 5.088, -2.313], [1.259, 5.088, -2.313], [0.0, 7.268, -2.313], [3.777, 0.727, -2.313], [2.518, 7.268, -2.313], [1.259, 0.727, -2.313], [0.0, 2.907, -2.313], [2.518, 2.907, -2.313], [0.0, 5.814, -1.799], [2.518, 5.814, -1.799], [1.259, 7.995, -1.799], [0.0, 1.454, -1.799], [3.777, 7.995, -1.799], [2.518, 1.454, -1.799], [1.259, 3.634, -1.799], [3.777, 3.634, -1.799], [0.0, 5.814, -0.257], [2.518, 5.814, -0.257], [1.259, 7.995, -0.257], [0.0, 1.454, -0.257], [3.777, 7.995, -0.257], [2.518, 1.454, -0.257], [1.259, 3.634, -0.257], [3.777, 3.634, -0.257], [1.259, 6.541, 0.257], [3.777, 6.541, 0.257], [2.518, 8.722, 0.257], [1.259, 2.18, 0.257], [0.0, 0.0, 0.257], [3.777, 2.18, 0.257], [2.518, 4.361, 0.257], [0.0, 4.361, 0.257], [1.259, 6.541, 1.799], [3.777, 6.541, 1.799], [2.518, 8.722, 1.799], [1.259, 2.18, 1.799], [0.0, 0.0, 1.799], [3.777, 2.18, 1.799], [2.518, 4.361, 1.799], [0.0, 4.361, 1.799], [2.518, 7.268, 2.313], [0.0, 7.268, 2.313], [3.777, 0.727, 2.313], [2.518, 2.907, 2.313], [1.259, 0.727, 2.313], [0.0, 2.907, 2.313], [3.777, 5.088, 2.313], [1.259, 5.088, 2.313], [2.523, 7.271, 3.856], [0.005, 7.268, 3.854], [3.775, 0.729, 3.849], [2.51, 2.91, 3.854], [1.256, 0.731, 3.848], [-0.008, 2.907, 3.855], [3.778, 5.09, 3.85], [1.258, 5.089, 3.849], [2.52, 5.812, 4.357], [0.003, 5.812, 4.363], [2.514, 1.454, 4.36], [5.031, 1.451, 4.364], [3.786, 8.0, 4.367], [3.768, 3.64, 4.367], [1.248, 3.64, 4.368], [1.265, 8.001, 4.366], [2.522, 5.813, 5.896], [0.004, 5.812, 5.901], [2.51, 1.453, 5.9], [5.027, 1.45, 5.904], [3.76, 3.643, 5.917], [3.787, 8.002, 5.917], [1.244, 3.641, 5.918], [1.27, 8.001, 5.916], [1.271, 6.542, 6.388], [3.788, 6.542, 6.388], [3.761, 2.184, 6.388], [1.243, 2.183, 6.388], [0.015, 8.722, 6.436], [2.533, 0.004, 6.434], [2.497, 4.366, 6.433], [5.017, 4.362, 6.432], [1.285, 6.543, 7.927], [3.801, 6.541, 7.928], [3.752, 2.181, 7.928], [1.233, 2.182, 7.927], [2.561, 0.003, 8.081], [2.477, 4.365, 8.079], [0.044, 0.005, 8.082], [4.997, 4.362, 8.08], [0.047, 7.233, 8.439], [4.989, 2.871, 8.44], [2.471, 2.873, 8.438], [2.565, 7.234, 8.44], [1.21, 5.128, 8.474], [1.312, 0.766, 8.476], [3.828, 0.765, 8.477], [3.729, 5.124, 8.477], [0.634, 6.21, 10.276], [4.399, 1.845, 10.275], [1.881, 1.846, 10.275], [3.152, 6.208, 10.276], [4.424, 4.208, 11.446], [3.128, 8.569, 11.45], [1.906, 4.209, 11.447], [0.611, 8.57, 11.452], [3.155, 2.226, 12.637], [4.389, 6.585, 12.637], [1.872, 6.586, 12.638], [0.637, 2.227, 12.638], [3.143, 4.572, 13.822], [0.625, 4.572, 13.822], [4.398, 0.211, 13.823], [1.881, 0.211, 13.823], [4.41, 2.564, 15.002], [1.892, 2.564, 15.002], [0.613, 6.924, 15.002], [3.13, 6.924, 15.002], [0.622, 0.56, 16.181], [3.14, 0.56, 16.181], [1.88, 4.92, 16.181], [4.398, 4.92, 16.181], [1.871, 7.277, 17.36], [4.388, 7.277, 17.36], [3.149, 2.916, 17.36], [0.631, 2.916, 17.36], [3.138, 5.269, 18.541], [0.62, 5.269, 18.541], [4.399, 0.909, 18.541], [1.881, 0.909, 18.541]]}, "structure_relaxed_in_r2scan": {"lattice_angstrom": [[5.035, 0.0, 0.0], [0.0, 8.722, 0.0], [-1.262, -0.362, 32.417]], "species": ["Rh", "Rh", "Rh", "Rh", "Rh", "Rh", "Rh", "Rh", "Rh", "Rh", "Rh", "Rh", "C", "C", "C", "C", "C", "C", "C", "C", "C", "C", "C", "C", "C", "C", "C", "C", "C", "C", "C", "C", "C", "C", "C", "C", "C", "C", "C", "C", "C", "C", "C", "C", "C", "C", "C", "C", "C", "C", "C", "C", "C", "C", "C", "C", "C", "C", "C", "C", "C", "C", "C", "C", "C", "C", "C", "C", "C", "C", "C", "C", "C", "C", "C", "C", "C", "C", "C", "C", "C", "C", "C", "C", "C", "C", "C", "C", "C", "C", "C", "C", "C", "C", "C", "C", "C", "C", "C", "C", "C", "C", "C", "C", "C", "C", "C", "C", "C", "C", "C", "C", "C", "C", "C", "C", "C", "C", "C", "C", "C", "C", "C", "C", "C", "C", "C", "C", "C", "C", "C", "C", "C", "C", "C", "C", "C", "C", "C", "C", "C", "C", "C", "C", "C", "C", "C", "C", "C", "C", "C", "C", "C", "C", "C", "C", "Rh", "Rh", "Rh", "Rh", "Rh", "Rh", "Rh", "Rh", "Rh", "Rh", "Rh", "Rh", "Rh", "Rh", "Rh", "Rh", "Rh", "Rh", "Rh", "Rh", "Rh", "Rh", "Rh", "Rh", "Rh", "Rh", "Rh", "Rh", "Rh", "Rh", "Rh", "Rh"], "cartesian_positions_angstrom": [[4.402, 7.954, -12.66], [3.144, 3.593, -12.66], [1.884, 7.955, -12.66], [0.626, 3.593, -12.66], [4.43, 1.592, -11.487], [3.116, 5.953, -11.487], [0.598, 5.953, -11.487], [1.912, 1.593, -11.485], [4.36, 3.954, -10.308], [0.669, 8.315, -10.308], [3.187, 8.316, -10.307], [1.842, 3.955, -10.308], [3.723, 0.693, -8.493], [1.205, 0.694, -8.498], [3.817, 5.049, -8.498], [1.302, 5.054, -8.499], [4.999, 2.941, -8.458], [0.031, 7.294, -8.46], [2.482, 2.94, -8.458], [2.548, 7.297, -8.461], [2.552, 5.808, -8.099], [2.471, 1.45, -8.094], [4.992, 1.451, -8.091], [0.032, 5.804, -8.098], [1.237, 3.635, -7.942], [3.794, 7.992, -7.946], [3.754, 3.633, -7.943], [1.276, 7.994, -7.948], [2.5, 1.454, -6.449], [5.014, 1.465, -6.444], [2.532, 5.806, -6.456], [0.013, 5.82, -6.454], [1.241, 3.636, -6.398], [3.783, 7.997, -6.404], [1.261, 7.994, -6.406], [3.763, 3.63, -6.4], [1.249, 2.177, -5.925], [3.758, 2.175, -5.921], [3.782, 6.537, -5.935], [1.275, 6.535, -5.94], [2.516, 0.001, -5.914], [2.511, 4.361, -5.911], [5.036, 0.01, -5.917], [5.024, 4.37, -5.91], [2.516, 0.006, -4.365], [2.516, 4.364, -4.367], [5.037, 0.006, -4.37], [3.77, 2.178, -4.367], [3.781, 6.535, -4.375], [1.252, 2.179, -4.366], [-0.004, 4.365, -4.364], [1.264, 6.536, -4.381], [3.775, 5.087, -3.853], [1.258, 5.086, -3.854], [0.004, 7.269, -3.86], [3.777, 0.726, -3.852], [2.522, 7.268, -3.86], [1.257, 0.728, -3.853], [-0.004, 2.909, -3.856], [2.514, 2.908, -3.857], [3.777, 5.088, -2.313], [1.259, 5.088, -2.313], [0.0, 7.268, -2.313], [3.777, 0.727, -2.313], [2.518, 7.268, -2.313], [1.259, 0.727, -2.313], [0.0, 2.907, -2.313], [2.518, 2.907, -2.313], [0.0, 5.814, -1.799], [2.518, 5.814, -1.799], [1.259, 7.995, -1.799], [0.0, 1.454, -1.799], [3.777, 7.995, -1.799], [2.518, 1.454, -1.799], [1.259, 3.634, -1.799], [3.777, 3.634, -1.799], [0.0, 5.814, -0.257], [2.518, 5.814, -0.257], [1.259, 7.995, -0.257], [0.0, 1.454, -0.257], [3.777, 7.995, -0.257], [2.518, 1.454, -0.257], [1.259, 3.634, -0.257], [3.777, 3.634, -0.257], [1.259, 6.541, 0.257], [3.777, 6.541, 0.257], [2.518, 8.722, 0.257], [1.259, 2.18, 0.257], [0.0, 0.0, 0.257], [3.777, 2.18, 0.257], [2.518, 4.361, 0.257], [0.0, 4.361, 0.257], [1.259, 6.541, 1.799], [3.777, 6.541, 1.799], [2.518, 8.722, 1.799], [1.259, 2.18, 1.799], [0.0, 0.0, 1.799], [3.777, 2.18, 1.799], [2.518, 4.361, 1.799], [0.0, 4.361, 1.799], [2.518, 7.268, 2.313], [0.0, 7.268, 2.313], [3.777, 0.727, 2.313], [2.518, 2.907, 2.313], [1.259, 0.727, 2.313], [0.0, 2.907, 2.313], [3.777, 5.088, 2.313], [1.259, 5.088, 2.313], [2.523, 7.267, 3.859], [0.007, 7.269, 3.86], [3.779, 0.722, 3.849], [2.514, 2.909, 3.86], [1.259, 0.724, 3.849], [-0.004, 2.908, 3.859], [3.779, 5.083, 3.849], [1.262, 5.084, 3.848], [2.523, 5.808, 4.364], [0.003, 5.809, 4.361], [2.517, 1.448, 4.361], [5.036, 1.448, 4.363], [3.784, 7.996, 4.366], [3.772, 3.638, 4.371], [1.253, 3.637, 4.368], [1.268, 8.0, 4.366], [2.522, 5.81, 5.91], [0.004, 5.811, 5.906], [2.513, 1.451, 5.909], [5.033, 1.453, 5.907], [3.764, 3.635, 5.927], [3.788, 8.001, 5.92], [1.246, 3.637, 5.924], [1.27, 7.997, 5.922], [1.267, 6.542, 6.389], [3.786, 6.545, 6.388], [3.766, 2.179, 6.393], [1.248, 2.182, 6.391], [0.016, 8.723, 6.442], [2.532, -0.0, 6.442], [2.501, 4.36, 6.444], [5.018, 4.362, 6.446], [1.28, 6.546, 7.931], [3.796, 6.55, 7.929], [3.752, 2.187, 7.933], [1.236, 2.189, 7.933], [2.553, 0.008, 8.086], [2.478, 4.37, 8.086], [0.037, 0.005, 8.086], [4.996, 4.371, 8.088], [0.034, 7.239, 8.449], [4.996, 2.883, 8.449], [2.481, 2.884, 8.451], [2.551, 7.242, 8.45], [1.211, 5.125, 8.486], [1.302, 0.766, 8.482], [3.822, 0.765, 8.48], [3.727, 5.13, 8.481], [0.666, 6.227, 10.296], [4.356, 1.864, 10.294], [1.838, 1.865, 10.295], [3.184, 6.224, 10.295], [4.426, 4.227, 11.472], [3.114, 8.587, 11.471], [1.908, 4.229, 11.474], [0.596, 8.591, 11.476], [3.141, 2.227, 12.645], [4.399, 6.588, 12.646], [1.881, 6.589, 12.647], [0.624, 2.229, 12.648], [3.143, 4.581, 13.833], [0.625, 4.582, 13.833], [4.396, 0.221, 13.833], [1.879, 0.221, 13.833], [4.402, 2.569, 15.014], [1.884, 2.569, 15.014], [0.62, 6.93, 15.015], [3.138, 6.93, 15.014], [0.622, 0.55, 16.202], [3.14, 0.55, 16.201], [1.882, 4.911, 16.201], [4.399, 4.911, 16.201], [1.879, 7.252, 17.389], [4.397, 7.252, 17.389], [3.143, 2.891, 17.388], [0.625, 2.891, 17.389], [3.138, 5.239, 18.569], [0.62, 5.24, 18.57], [4.402, 0.878, 18.57], [1.884, 0.879, 18.57]]}}], "run_times": ["structure search with the learned potential PET-MAD, 5 runs (104 to 194 atoms): 589 to 1,808 s each on 16 vCPUs (AMD EPYC).", "r²SCAN relaxation in our DFT code, 4 runs (104 to 188 atoms): 155 to 444 s each on 16 vCPUs (AMD EPYC, Intel Xeon).", "r²SCAN single point in our DFT code (188 atoms): 1,387 s on 16 vCPUs (AMD EPYC).", "r²SCAN single point in our DFT code, 3 runs (104 to 188 atoms): 70 to 219 s each on 16 vCPUs (AMD EPYC, Intel Xeon)."]}